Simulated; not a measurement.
{"formula": "MnV2O4", "space_group": "Fd-3m", "property": "the elastic constants, and the bulk, shear and Young's moduli", "method": {"name": "small strains, starting from the crystal as relaxed in rVV10", "program": "VASP 6.6.1", "run_in": "rVV10", "as_run": ["VASP strained the relaxed crystal, in rVV10."], "in_general": "The cell is strained slightly along each independent direction, its atoms are relaxed, and the elastic constants are read from the stresses, in the ground state's own method and magnetic order. The moduli are Hill's means for a dense polycrystal at 0 K. They say how a perfect crystal gives at first, and nothing of when it yields or breaks. Our DFT code, VASP or ABINIT gives the forces and stresses, and our own scripts fit the constants to them. Outside our DFT code they also relax the atoms, and they correct VASP's stress for its cutoff.", "caveats": ["The ground state's runs didn't search the filling of the open d or f shell, so a state of lower energy, perhaps with a gap, may have been missed."]}, "notes": ["VASP strained the relaxed crystal, in rVV10."], "values": {"bulk_modulus_in_GPa": 171, "shear_modulus_in_GPa": 31, "Young's_modulus_in_GPa": 88}, "structure": {"origin_choice": 2, "cell": {"a": 8.512}, "sites": [["Mn", "8a", 0.125, 0.125, 0.125], ["V", "16d", 0.5, 0.5, 0.5], ["O", "32e", 0.2611, 0.2611, 0.2611]], "relaxed_in": "rVV10", "starting_structure": "a measured one from the Crystallography Open Database"}, "notes_on_the_results": {"notes": ["Elastic constants in GPa (atoms relaxed under strains of about 2%): C₁₁ = 199, C₁₂ = 158, C₄₄ = 41.2.", "A polycrystal, by Hill's mean: bulk modulus 171 GPa, shear modulus 31.0 GPa, Young's modulus 87.8 GPa, Poisson's ratio 0.41."]}, "run_times": {"this_calculation": ["The learned potential PET-OMat, finite-difference Hessian to precondition DFT's relaxation, 3 runs (14 atoms): 7 to 8 s each on 4 vCPUs (Intel Xeon), summing to 22 s.", "VASP, rVV10 relaxation in a fixed cell for the elastic constants, 3 runs (14 atoms, 10×10×10 k-mesh, spin-polarised): from 7.1 min (2 steps) to 67 min (5 steps) on 16 vCPUs (Intel Xeon), summing to 2.0 h.", "Together these used 32 vCPU-hours."]}}